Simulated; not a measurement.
{"formula": "NdSeF", "space_group": "P4/nmm", "property": "Seebeck coefficient against doping and temperature", "of": {"carriers": "electrons"}, "method": {"name": "Boltzmann equation at a constant relaxation time, on HSE06's bands without spin–orbit coupling, as our own script fitted them to its levels and r²SCAN's", "program": "Our DFT code and BoltzTraP2 26.3.1", "known_error": "In our only tests with gaps over 1 eV in r²SCAN, on three oxides and TiCoSb, whose gaps reach 2.2 eV, it fell short of all 14 measured coefficients, typically by a third. Those tests were with spin–orbit coupling."}, "notes": ["BoltzTraP2 interpolated the bands from 178 k-points that symmetry leaves distinct, and misses further points near the edges by about 3 meV.", "Each mass is that of one parabolic band with as many electrons and the same conductivity or Seebeck coefficient.", "The values without an axis are for grains of all orientations side by side.", "While one sign of carrier conducts, the coefficient depends on how the relaxation time changes with energy, and not on its length. The second set of values has scattering in proportion to the density of states, which in doped crystals missed measurements by more, nearly always falling short, and sometimes had the wrong sign.", "The highest power factor is sought among the dopings of 10¹⁷ to 10²¹ per cm³ that give the coefficient the carriers' own sign, and leave the Fermi level within 0.5 eV of the gap.", "Doping only moves the Fermi level in the static crystal's bands, which is crude at 10²¹ per cm³. Phonon drag and polarons are left out, and whether the crystal can be so doped or so heated isn't calculated.", "The remaining notes are on the crystal's structure and ground state.", "Nd is calculated as trivalent, with its 4f electrons held in the core, so their moment and levels are left out. Its PAW file is pslibrary's, regenerated with an added f projector that was set by agreement with VASP.", "The gap in r²SCAN is typically 20 to 30% too narrow, by our tests."], "caution": "Some of these results are doubtful; see the notes after them.", "structure": {"origin_choice": 2, "cell": {"a": 4.042, "c": 7.156}, "sites": [["Nd", "2c", 0.25, 0.25, 0.2168], ["Se", "2c", 0.25, 0.25, 0.6474], ["F", "2a", 0.75, 0.25, 0]], "relaxed_in": "r²SCAN", "starting_structure": "a calculated one from the Materials Project"}, "values": {"net_doping_per_cm3": [1e+18, 1e+19, 1e+20, 1e+21], "seebeck_coefficient_microvolt_per_K": {"300 K": [-381, -193, -58, null], "600 K": [-471, -276, -108, null], "900 K": [-524, -328, -147, null]}, "seebeck_coefficient_with_scattering_by_density_of_states_microvolt_per_K": {"300 K": [-333, -152, -37, null], "600 K": [-424, -231, -74, null], "900 K": [-475, -280, -107, null]}, "seebeck_coefficient_by_axis_microvolt_per_K": {"a": {"300 K": [-381, -193, -58, null], "600 K": [-471, -276, -108, null], "900 K": [-525, -328, -148, null]}, "c": {"300 K": [-382, -193, -57, null], "600 K": [-470, -276, -106, null], "900 K": [-520, -324, -141, null]}}, "conductivity_over_relaxation_time_1e18_per_ohm_m_s": {"300 K": [0.076, 0.76, 7.4, null], "600 K": [0.075, 0.75, 7.3, null], "900 K": [0.074, 0.73, 7.2, null]}, "conductivity_over_relaxation_time_by_axis_1e18_per_ohm_m_s": {"a": {"300 K": [0.1, 0.99, 9.6, null], "600 K": [0.098, 0.98, 9.5, null], "900 K": [0.096, 0.96, 9.4, null]}, "c": {"300 K": [0.03, 0.3, 2.9, null], "600 K": [0.029, 0.29, 2.8, null], "900 K": [0.028, 0.28, 2.7, null]}}, "undoped_seebeck_coefficient_microvolt_per_K": {"900 K": -215}, "undoped_seebeck_coefficient_with_scattering_by_density_of_states_microvolt_per_K": {"900 K": -853}, "undoped_seebeck_coefficient_by_axis_microvolt_per_K": {"a": {"900 K": -151}, "c": {"900 K": -883}}, "undoped_conductivity_over_relaxation_time_1e18_per_ohm_m_s": {"900 K": 0.00016}, "undoped_conductivity_over_relaxation_time_by_axis_1e18_per_ohm_m_s": {"a": {"900 K": 0.00021}, "c": {"900 K": 4.1e-05}}, "undoped_carriers_of_each_sign_per_cm3": {"900 K": 1300000000000000.0}, "fermi_level_above_the_conduction_band_bottom_eV": {"300 K": [-0.05, 0.02, 0.18, null], "600 K": [-0.15, -0.02, 0.17, null], "900 K": [-0.28, -0.09, 0.15, null]}, "conductivity_mass_in_electron_masses": {"300 K": [0.37, 0.37, 0.38, null], "600 K": [0.38, 0.38, 0.39, null], "900 K": [0.38, 0.38, 0.39, null]}, "seebeck_mass_in_electron_masses": {"300 K": [0.42, 0.42, 0.42, null], "600 K": [0.42, 0.42, 0.42, null], "900 K": [0.42, 0.42, 0.43, null]}, "highest_power_factor_over_relaxation_time_1e10_W_per_m_K2_s": {"300 K": 3.1, "600 K": 8.6, "900 K": 16}, "doping_at_that_power_factor_per_cm3": {"300 K": 3e+19, "600 K": 7e+19, "900 K": 1e+20}, "seebeck_coefficient_at_that_power_factor_microvolt_per_K": {"300 K": -128, "600 K": -134, "900 K": -134}, "gap_of_these_bands_eV": 1.74}, "ground_state": {"method": "r²SCAN", "program": "our DFT code", "energy_above_hull_meV_per_atom": 0, "magnetic_order_without_4f_moments": "none"}, "notes_on_the_results": {"notes": ["The bands are r²SCAN's, corrected by a fit to HSE06's own levels at 60 k-points. Near the edges the fit misses a point that is left out of it by about 4 meV, on average.", "The bands have a gap of 1.74 eV, against a gap of 1.37 eV in r²SCAN. The 4f electrons of Nd are held in the core. That leaves out their moments, which would scatter the carriers, and their levels, which may lie in the gap and trap them.", "Within 0.3 eV of their bottom, the conduction bands have minima at Γ (one valley).", "These bands leave out spin–orbit coupling, which our DFT code can't give with the PAW files that we made to hold 4f in the core. It would change the coefficient wherever it splits or moves a band's edge. In VASP's r²SCAN, the bands have a gap of 1.19 eV with it, and a gap of 1.36 eV without.", "The undoped values hang on the gap, and the coefficient above all on the assumption that electrons and holes have the same relaxation time. At 900 K they hold only for a perfect crystal, since a real one's defects can outnumber so few carriers. At 900 K the coefficient can be tens of μV/K off, since the sums count no state over 18 kT from the Fermi level. At 300 and 600 K the gap is too wide for the sums to give them.", "A null Seebeck coefficient at one doping is where the Fermi level would lie over 0.5 eV beyond the gap, which wasn't calculated.", "The remaining notes are on the crystal's structure and ground state.", "Only estimates put some other structures of this formula higher, so one may still be lower. They rest partly on a stored DFT result in VASP's r²SCAN+rVV10, shifted by a fit to the scale of our DFT code's r²SCAN, and partly on a structure that a learned potential relaxed, and DFT didn't."]}, "run_times": {"this_property": ["Our DFT code, r²SCAN single point with band energies, 7 runs (6 atoms, 72 k-points): from 5 s (bands at 6 k-points) to 8 s (bands at 56 k-points) on 4 vCPUs (AMD EPYC), summing to 46 s.", "Gaussian-process model of a hybrid's correction to the bands, 3 runs: 1 to 2 s each on 4 vCPUs (AMD EPYC), summing to 4 s.", "Our DFT code, HSE06 single point with band energies, 2 runs (6 atoms, 75 k-points, light settings): 1.7 min (bands at 20 k-points) and 2.4 min (bands at 28 k-points) on 16 vCPUs (AMD EPYC).", "BoltzTraP2, band interpolation and Boltzmann transport (6 atoms, 5 bands, 178 irreducible k-points): 7 s on 4 vCPUs (AMD EPYC).", "BoltzTraP2, band interpolation and search for valleys (6 atoms, 5 bands, 178 irreducible k-points): 8 s on 4 vCPUs (AMD EPYC).", "Together these used 70 vCPU-minutes."]}}